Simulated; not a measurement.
{"formula": "FeRh2Ir5", "space_group": "I4/mmm", "property": "electric field gradients and quadrupole couplings", "method": {"name": "r²SCAN", "program": "dft", "known_error": "These runs use the DFT code's usual PAW data, as the ground state did."}, "notes": ["The gradients are for atoms at rest. Vzz is the tensor's principal value of largest size. A coupling is the size of eQVzz/h, for the isotope's tabulated quadrupole moment Q (Stone, IAEA, INDC(NDS)-0833, 2021). A site's number counts its element's sites in the structure's order.", "Spin–orbit coupling is left out, which can move the gradients at and beside Ir. In our tests it moved some heavy elements' by next to nothing, and Bi's in Bi₂Se₃ by over half.", "The remaining notes are on the crystal's structure and ground state.", "r²SCAN puts the magnetic metals Cr, Fe and Co too low in energy beside many of their compounds, so one that has been made can seem unstable, most of all where that element is among its competing phases.", "r²SCAN can give a metal moments that are too large, or that the real one lacks, and can choose the wrong order."], "caution": "Some of these results are doubtful; see the notes after them.", "structure": {"cell": {"a": 3.808, "c": 15.296}, "sites": [["Fe", "2a", 0, 0, 0], ["Rh", "4e", 0, 0, 0.2497], ["Ir", "2b", 0, 0, 0.5], ["Ir", "8g", 0, 0.5, 0.1244]], "relaxed_in": "r²SCAN", "starting_structure": "a calculated one from the Alexandria database"}, "values": {"sites": {"Fe": {"Vzz_1e21_V_per_m2": -0.57, "asymmetry": 0.98}, "Rh": {"Vzz_1e21_V_per_m2": null}, "Ir1": {"Vzz_1e21_V_per_m2": -6.66, "asymmetry": 0.16, "Vzz_axis": "along c", "isotope": "191Ir", "quadrupole_coupling_size_MHz": 131, "highest_NQR_line_MHz": 66.0}, "Ir2": {"Vzz_1e21_V_per_m2": -3.2, "asymmetry": 0.1, "Vzz_axis": "at right angles to c", "isotope": "191Ir", "quadrupole_coupling_size_MHz": 63.2, "highest_NQR_line_MHz": 31.6}}}, "ground_state": {"method": "r²SCAN", "program": "dft", "energy_above_hull_meV_per_atom": 22, "magnetic_order": "antiferromagnetic"}, "notes_on_the_results": {"notes": ["In 10²¹ V/m², Vzz comes out as +0.23 (asymmetry 0.35) at Rh. That isn't given as a value, since it changes much with the k-points.", "By Löwdin's projections in the DFT code, Ir1's d orbitals hold 7.93 electrons, and dxy + dx²−y² − (dxz + dyz)/2 − dz² is +0.10, with z along the axis of Vzz; Ir2's d orbitals hold 7.90 electrons, and dxy + dx²−y² − (dxz + dyz)/2 − dz² is +0.06, with z along the axis of Vzz. These counts move charge from anions to cations, so they compare only between sites with like neighbours, and to about 0.03 electron. A positive imbalance makes Vzz more positive, but uneven p orbitals, which aren't counted, often outweigh it.", "The gradient at Ir1 and Ir2 is less sure than the known error says.", "At Fe, a coarser mesh of k-points may change the gradient by up to a quarter, or by 0.04 × 10²¹ V/m² where it is small.", "The gradients are those of the magnetic state, whose order, uneven filling of the orbitals or slight distortion can give a site a gradient or an asymmetry that the structure's symmetry forbids. Where it makes a site's atoms differ, the largest is given. Vzz runs from −3.20 to −2.56 at Ir2. An NQR line leaves out the hyperfine field of that order, which would split it.", "Where the asymmetry is near 1, Vzz's sign and axis say little."]}, "run_times": {"this_property": ["r²SCAN single point with electric field gradients (16 atoms, 972 k-points, spin-polarised): 3.2 min on 16 vCPUs (Intel Xeon).", "r²SCAN single point with electric field gradients on a coarser k-mesh as a check (16 atoms, 450 k-points, spin-polarised): 4.0 min on 16 vCPUs (Intel Xeon).", "r²SCAN single point (16 atoms, 450 k-points, spin-polarised): 72 s on 16 vCPUs (AMD EPYC).", "Together these used 2.2 vCPU-hours."]}}